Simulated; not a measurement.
{"formula": "Y4GeTe4", "space_group": "C2/m", "property": "point defect", "of": {"defect": "Y vacancy", "site": ["Y", "4i", 0.4102, 0, 0.0944]}, "method": {"name": "HSE06 supercell at one k-point, with the atoms held where r²SCAN+rVV10 left them after a search in PBEsol, and corrected for its size", "program": "VASP 6.6.1, with our DFT code for the band gap and the permittivities, and pydefect 0.10.1 for the correction", "known_error": "This sort of defect wasn't checked systematically, but donors' levels deeper than 0.1 eV were 0.3 eV from measured ones on average, and anion vacancies' 0.5 eV; those tests had no host whose gap r²SCAN closes."}, "notes": ["At a charge of −1 or above, the vacancy's holes can bond the anions around it in many ways. So further starting structures brought those anions together, or moved one towards the empty site. The most promising new structures, if any, were also relaxed in r²SCAN+rVV10, and count where it finds them clearly lower. A still lower one isn't ruled out.", "A shallow level's depth isn't the hybrid's own, since the model takes its mass and permittivity from the study in r²SCAN."], "caution": "Some of these results are doubtful; see the notes after them.", "structure": {"cell": {"a": 14.326, "b": 4.29, "c": 10.53, "beta": 120.02}, "sites": [["Y", "4i", 0.1922, 0, 0.2917], ["Y", "4i", 0.4102, 0, 0.0944], ["Ge", "2a", 0, 0, 0], ["Te", "4i", 0.1945, 0, 0.7979], ["Te", "4i", 0.3987, 0, 0.5952]], "relaxed_in": "r²SCAN+rVV10", "starting_structure": "a guess, made by putting other elements into another crystal's structure, and relaxing or resizing it with learned potentials"}, "values": {"host_band_gap_eV": 0.17, "stable_charges": [1, 0], "further_charges_may_be_stable": true, "transition_levels": [{"charges": "+1/0", "above_valence_band_eV": 0.17, "below_conduction_band_eV": 0.0, "kind": "shallow donor"}]}, "ground_state": {"method": "r²SCAN+rVV10", "program": "our DFT code", "energy_above_hull_meV_per_atom": 0, "magnetic_order": "none"}, "notes_on_the_results": {"notes": ["Charges from +1 to −3 were calculated, in a supercell of 54 atoms whose images lie 11.3 Å apart. There, at one mean-value k-point, away from Γ, VASP relaxed 38 defect structures with PBEsol, and then, with r²SCAN+rVV10, the best at each charge that the defect held. A relaxation stops, often at its first step in the second functional, once it is predicted to gain under 4 meV more in the first or 8 meV in the second, and that gain is counted. One that runs out of steps may have up to 50 meV left. The size correction (after Kumagai and Oba) uses a static permittivity of 17 to 24 by axis, from our DFT code's perturbation theory with r²SCAN. That functional gives this crystal next to no gap, so the permittivity is a rough one, from a coarse k-mesh that avoids the points of high symmetry. Of two sites it is on the one that is lowest at a charge of −3, by 0.11 eV in PBEsol. Its other charges were started only there, and on another site its levels may differ.", "VASP then ran HSE06 on five of the defect's structures and on the perfect cell, with the atoms held. Those are the states that were stable in r²SCAN or might become so, and the hybrid hasn't tested any other charge. The valence-band top is the perfect cell's highest level, moved by r²SCAN's step from its k-point to the true top, and the gap of 0.2 eV is HSE06's by our DFT code. Spin–orbit coupling is left out, and may narrow that gap by up to a few tenths of an eV.", "As the Fermi level rises through the gap, the defect's charge goes from +1 to 0. (+1/0) is shallow: no deeper state of its electron was found, and a hydrogen-like model with a calculated band mass of 0.25 free-electron masses binds it by under 0.01 eV. No negative state was found to be stable in the gap (though the crossing (+1/−2) lies only 0.09 eV inside the conduction band).", "Counting from the valence-band top, the study from r²SCAN+rVV10's energies, in the same gap, has (+1/−2) at 0.13 eV.", "At a charge of +1, one Te atom nearby moves 2.3 Å towards the site, and then has 2 Ge at 2.70 Å and 2 Y at 3.29 Å.", "With so narrow a gap in r²SCAN the bands are far from parabolic, so the band mass is rough, and so is a shallow level's depth. Only the nearest neighbours are listed, so longer bonds may be left out.", "The closed shell at a charge of −3 didn't come out stable, but may be, since in r²SCAN the size correction and the valence-band top's move to HSE06's come to over two thirds of its level's height.", "In r²SCAN+rVV10 the crystal's bands meet or nearly do, so its step to the valence-band top is rough.", "The remaining notes are on the crystal's structure and ground state.", "The ground state's bands, in r²SCAN+rVV10, touch or overlap only slightly, and that functional can close a real gap."]}, "run_times": {"this_property": ["Our DFT code, r²SCAN single point (9 atoms, 36 k-points): 16 s on 4 vCPUs (Intel Xeon).", "Our DFT code, r²SCAN single point (9 atoms, 300 k-points): 16 s on 16 vCPUs (Intel Xeon).", "Our DFT code, r²SCAN single point with band energies, 2 runs (9 atoms, 180 k-points): 9 s (bands at 27 k-points) and 21 s (bands at 233 k-points) on 16 vCPUs.", "Our DFT code, r²SCAN single point with band energies (9 atoms, 81 k-points, bands at 4 k-points): 22 s on 4 vCPUs (Intel Xeon).", "Our DFT code, HSE06 single point with band energies, 2 runs (9 atoms, 81 k-points, bands at 5 k-points): 3.5 to 4.8 min each on 16 vCPUs.", "Our DFT code, r²SCAN DFPT permittivity and Born charges with their ground state (9 atoms, 30 k-points): 2.5 min on 16 vCPUs (Intel Xeon).", "Our DFT code, r²SCAN DFPT Γ-point phonons with their ground state (9 atoms, 30 k-points): 4.7 min on 16 vCPUs (AMD EPYC).", "pydefect, finite-size charge corrections, 46 runs: 2 to 4 s each on 4 vCPUs, summing to 1.9 min.", "Its runs, timed or not, include those on the perfect crystal, and the semilocal search for the defect's structures."]}}